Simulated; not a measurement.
{"material": "amorphous Si₅₃Ca₄₇ oxide", "nominal_atomic_percent": {"Ca": 18.58, "O": 60.47, "Si": 20.95}, "how_its_cells_were_made": "The learned potential PET-MAD-S 1.6 cooled 6 melts of about 100 atoms (starting temperature 3500 to 4000 K) at 78 to 88 K/ps, with its pressure corrected to DFT's, to 45% of their starting temperature, and then to 300 K in a few ps. VASP, in r²SCAN+rVV10 without spin, then relaxed each glass's atoms and volume at 0 K. Springs kept the hot anions from pairing. So fast a quench leaves more disorder than a real glass has, and the composition may really crystallise or unmix.", "cell": "Number 1 of 6. One cell's values scatter about the glass's.", "atoms_in_the_cell": {"Ca": 19, "O": 61, "Si": 21}, "structure": {"method": "A learned potential's quench, last relaxed in r²SCAN+rVV10 by our DFT code.", "cubic_cell_side_angstrom": 11.212, "positions_angstrom": {"Ca": [[3.08, 4.49, 8.14], [8.75, 11.15, 6.81], [5.8, 1.99, 7.9], [8.04, 10.05, 1.09], [10.37, 6.25, 8.22], [5.86, 5.95, 8.76], [5.03, 3.29, 3.06], [5.33, 5.66, 5.46], [2.97, 8.02, 10.58], [7.97, 2.53, 10.76], [4.85, 11.13, 0.72], [2.26, 9.29, 2.48], [8.27, 7.37, 10.55], [10.73, 7.03, 2.35], [0.33, 0.61, 4.94], [7.69, 7.55, 3.92], [3.49, 0.89, 4.63], [1.01, 9.91, 7.98], [10.39, 2.63, 8.18]], "O": [[5.22, 7.78, 3.72], [4.53, 8.78, 6.12], [6.57, 8.68, 8.23], [8.76, 8.81, 6.54], [3.16, 8.85, 8.48], [1.0, 4.21, 3.51], [3.6, 4.37, 4.46], [11.09, 10.27, 10.51], [10.07, 3.17, 10.38], [8.81, 3.17, 3.65], [5.26, 3.8, 0.63], [5.32, 1.61, 10.44], [9.94, 1.8, 5.8], [3.76, 2.38, 7.01], [9.81, 5.82, 10.45], [9.68, 8.59, 3.99], [0.21, 8.03, 9.43], [2.28, 4.71, 1.34], [2.58, 11.12, 0.86], [10.19, 0.38, 8.49], [1.14, 8.25, 0.73], [1.84, 0.52, 6.7], [10.89, 9.98, 6.01], [5.35, 6.05, 1.83], [1.37, 2.99, 7.92], [2.07, 7.94, 6.36], [10.92, 4.56, 1.32], [6.63, 0.11, 2.26], [10.87, 7.28, 6.0], [1.56, 0.24, 3.21], [8.98, 5.86, 3.15], [6.93, 8.14, 1.77], [8.64, 9.69, 9.46], [4.23, 8.49, 1.28], [9.39, 4.47, 7.16], [1.54, 5.42, 5.75], [3.32, 5.84, 10.24], [0.96, 4.78, 10.23], [5.61, 1.41, 4.37], [5.06, 3.86, 9.15], [6.93, 0.05, 8.17], [4.06, 6.49, 7.36], [8.13, 0.69, 4.44], [6.68, 4.76, 3.94], [1.78, 2.67, 5.36], [6.71, 5.84, 10.77], [3.04, 3.22, 10.55], [1.27, 7.42, 3.84], [7.58, 2.71, 6.04], [6.55, 4.71, 7.1], [8.23, 6.84, 8.29], [7.86, 2.89, 8.56], [7.51, 4.28, 1.57], [3.85, 10.04, 3.91], [1.12, 2.28, 1.58], [6.84, 7.24, 5.97], [3.56, 1.75, 2.45], [6.33, 9.93, 10.6], [9.8, 8.41, 0.6], [8.89, 0.53, 10.99], [6.39, 10.0, 4.6]], "Si": [[7.59, 7.84, 7.22], [1.03, 3.84, 1.96], [6.24, 5.1, 0.87], [10.65, 4.55, 10.88], [2.44, 4.71, 10.93], [3.52, 8.01, 7.16], [4.67, 3.06, 10.48], [11.15, 8.66, 10.91], [2.19, 1.04, 1.93], [1.19, 7.0, 5.37], [10.09, 8.68, 5.53], [2.19, 2.08, 6.91], [5.4, 7.7, 2.03], [8.06, 4.56, 3.15], [9.72, 10.93, 9.89], [6.99, 10.0, 9.15], [7.9, 3.87, 7.25], [6.62, 0.28, 3.86], [2.05, 4.19, 4.75], [4.96, 9.16, 4.62], [8.64, 2.2, 4.94]]}}, "density": {"method": "The volume that VASP's r²SCAN+rVV10 gave after the learned potential's quench.", "known_error": "It was 4% from the measured density (root mean square) in 45 oxide glasses and dense films.", "g_per_cm3": 2.74}, "thermal_conductivity": {"method": "Calculated by the harmonic theory of Allen and Feldman, in r²SCAN+rVV10 without spin, by our plane-wave PAW DFT code. That relaxed the cell's atoms again at its volume, to 0.003 eV/Å, and found its force constants by perturbation theory, at 500 eV and Γ. They were interpolated to 4×4×4 wavevectors, with the long-ranged forces of the Born charges. A mode's diffusivity sums its couplings to the others by the heat flux, and we gave that sum's delta function a Gaussian's standard deviation of 1.2 meV, which is four spacings of the lower half of the modes. The modes have Bose–Einstein statistics, and the structure is frozen at every temperature. Anharmonicity, the long free paths of sound waves, any electrons' heat and a film's interfaces are left out.", "known_error": "It usually reads low, and it failed its check on films. For about 55 bulk oxide glasses at room temperature, it gave a median 0.8 of the measured value, and 0.65 to 1.1 for eight in ten. About a quarter of those were measured as diffusivities, which we multiplied by our own heat capacities. For 19 oxide and nitride films the median was 0.8 too, but that range was 0.5 to 1.6, and it predicted the changes between one laboratory's films no better than assuming none. In–Zn and In–Ga–Zn oxides read 0.45 to 0.75, and no oxide of Hf or Zr could be checked. Other temperatures are nearly unchecked, and the cold values can be much lower still, as Si₃N₄'s was at 100 K.", "at_300_k_w_per_m_k": 0.767, "along_x_y_and_z_at_300_k_w_per_m_k": [0.738, 0.792, 0.771], "by_temperature_w_per_m_k": {"100 K": 0.427, "150 K": 0.57, "200 K": 0.661, "250 K": 0.722, "300 K": 0.767, "400 K": 0.826, "500 K": 0.862, "600 K": 0.885}}, "dielectric_response": {"method": "Perturbation theory in r²SCAN+rVV10 by our DFT code, on a shifted 2×2×2 mesh, with the ions' part from the harmonic modes at Γ. One soft mode can dominate that part in a cell.", "known_error": "These weren't themselves checked against measurements. In 356 oxide cells both constants were a median 2% above those of a method in VASP, whose static constant erred by about 25% against measured oxides. That one was 1.6 to 1.8 times too high for five of nine films with much La or Zr, and only 0.4 to 0.6 of the four highest measured constants, those of Nb₂O₅, SrTa₂O₆, LaLuO₃ and a bismuth borate.", "electronic_dielectric_constant": 2.62, "static_dielectric_constant": 7.82, "mean_born_charges_e": {"Ca": 2.34, "O": -1.77, "Si": 3.02}}, "run_times": ["r²SCAN+rVV10 relaxation, perturbation theory with a field and Allen–Feldman sums in our DFT code (101 atoms): 440 s on 16 vCPUs (AMD EPYC)."]}